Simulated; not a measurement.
{"formula": "Hf3Co2", "space_group": "C2/m", "property": "magnetic ground state among collinear orders", "method": {"name": "r²SCAN", "program": "dft", "known_error": "On metals of V to Ni other than oxides and halides in our tests, it told rightly whether a magnet has a net moment or is an antiferromagnet in 82 of 96, made strong magnets' net moments 14% too large on average, and gave moments to 13 of 22 that have no magnetic order. Its competing phases and elements may have used any of our builds. Put on one zero, their energies agreed within 0.13 meV per atom in nine of ten, but about one magnetic run in fifty ended in another state."}, "notes": ["The moments are spins alone, and a site's is that within a sphere whose radius is about 0.4 of its atom's shortest bond.", "A label such as Hf1 counts that element's sites, in the structure's order.", "The values with spin–orbit coupling rest on a further run, with no atom moved and the spins started along c. All the others leave it out.", "The polarisation is averaged over about 0.1 eV.", "Moments that are too large can reverse the polarisation's sign, as they do in iron.", "r²SCAN puts the magnetic metals Cr, Fe and Co too low in energy beside many of their compounds, so one that has been made can seem unstable, most of all where that element is among its competing phases.", "In our tests r²SCAN made most magnetic metals' net moments too large, a few by over half. A weak moment can be several times too large, and even a large one may not be real."], "caution": "Some of these results are doubtful; see the notes after them.", "structure": {"cell": {"a": 12.753, "b": 3.178, "c": 8.848, "beta": 106.07}, "sites": [["Hf", "4i", 0.092, 0, 0.1643], ["Hf", "4i", 0.3503, 0, 0.1208], ["Hf", "4i", 0.3661, 0, 0.502], ["Co", "4i", 0.0309, 0, 0.6569], ["Co", "4i", 0.2498, 0, 0.73]], "relaxed_in": "r²SCAN", "starting_structure": "a calculated one, made by putting other elements into a structure from the Materials Project or the Crystallography Open Database and relaxing it with the learned potential PET-OMat"}, "values": {"magnetic_order": "ferrimagnetic", "kind_of_order_is_decided_in_this_method": true, "net_moment_μB_per_formula_unit": 0.29, "magnetisation_T": 0.039, "site_moments_μB": {"Hf1": 0.04, "Hf2": 0.03, "Co1": 0.84, "Co2": -0.71}, "spin_polarisation_at_fermi_level_percent": 0, "with_spin_orbit": {"sizes_of_spin_moments_μB": {"Co": {"from": 0.7, "to": 0.83}}, "net_spin_moment_μB_per_formula_unit": 0.27}, "without_it_on_the_same_k_points": {"sizes_of_spin_moments_μB": {"Co": {"from": 0.7, "to": 0.83}}, "net_spin_moment_μB_per_formula_unit": 0.28}, "list_of_orders": [{"order": "the ground state's order (spins opposed in none of the Co1–Co1 pairs at 2.67 Å, all of the Co1–Co2 pairs at 2.68 Å, all at 4.13 Å and none of the Co2–Co2 pairs at 5.03 Å)", "energy_meV_per_magnetic_atom": 0}, {"order": "spins opposed in all of the Co1–Co1 pairs at 2.67 Å, none of the Co1–Co2 pairs at 2.68 Å, all at 4.13 Å and all of the Co2–Co2 pairs at 5.03 Å", "energy_meV_per_magnetic_atom": 4.2}, {"order": "spins opposed in all of the Co1–Co1 pairs at 2.67 Å, all of the Co1–Co2 pairs at 2.68 Å, all at 4.13 Å and none of the Co2–Co2 pairs at 5.03 Å", "energy_meV_per_magnetic_atom": 4.4}]}, "ground_state": {"method": "r²SCAN", "program": "dft", "energy_above_hull_meV_per_atom": 95}, "notes_on_the_results": {"notes": ["By their coarse meshes of k-points, the list's energies can be several meV off.", "Spins are parallel out to 2.67 Å, and opposed in all of the Co1–Co2 pairs at 2.68 Å and in none of the Co1–Co1 pairs at 3.18 Å.", "This is the lowest state found from 27 collinear starts. The list's distances and energies, per Co, are from rougher runs with fewer k-points, on the structure relaxed from parallel spins. Some spins of a parallel start turned over by themselves, so there is no relaxed parallel state to compare with. The list leaves out further states, from +5.4 up."]}}